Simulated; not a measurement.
{"formula": "CsVMo2O8", "space_group": "P-3m1", "property": "Raman spectrum", "method": {"name": "harmonic modes at Γ, from force constants by displacements in r²SCAN+U", "program": "The DFT code, with our own scripts for the modes and their symmetries", "known_error": "In our tests on 11 magnets with a gap, ten of them with a U, half of 62 measured Raman lines were met within 1.2%, and nine in ten within 3.8%."}, "notes": ["Only a few kinds of bond are examined in naming a mode's motion, so it may also stretch others.", "The magnetic order has less symmetry than the atoms, and the modes are averaged over its domains, so any splitting that it causes is left out.", "Scattering by magnons is left out.", "The remaining notes are on the crystal's structure and ground state.", "In our tests on oxides, the gap in r²SCAN with a U missed measured ones by 0.5 eV on average, and was about as often too wide as too narrow.", "r²SCAN+U can choose the wrong magnetic order, or give one to a crystal that really has none."], "caution": "Some of these results are doubtful; see the notes after them.", "values": {"lines_allowed_by_symmetry": 9, "strongest_line_cm-1": null, "strongest_line_percent_of_area": null, "strongest_line_efficiency_1e-9_per_cm_per_sr": null, "total_efficiency_1e-9_per_cm_per_sr": null, "lines": [{"frequency_cm-1": 44, "symmetry": "Eg", "kinetic_energy_and_motion": "O 75%, Mo 25%"}, {"frequency_cm-1": 149, "symmetry": "Eg", "kinetic_energy_and_motion": "O 69%, Mo 31%"}, {"frequency_cm-1": 157, "symmetry": "A1g", "kinetic_energy_and_motion": "Mo 75%, O 25%; shifts MoO₄ groups"}, {"frequency_cm-1": 326, "symmetry": "Eg", "kinetic_energy_and_motion": "O 83%, Mo 17%; bends MoO₄ groups"}, {"frequency_cm-1": 339, "symmetry": "Eg", "kinetic_energy_and_motion": "O 98%; bends MoO₄ groups"}, {"frequency_cm-1": 359, "symmetry": "A1g", "kinetic_energy_and_motion": "O 94%; bends MoO₄ groups"}, {"frequency_cm-1": 704, "symmetry": "Eg", "kinetic_energy_and_motion": "O 75%, Mo 25%; stretches Mo–O antisymmetrically"}, {"frequency_cm-1": 950, "symmetry": "A1g", "kinetic_energy_and_motion": "O 85%; stretches Mo–O antisymmetrically"}, {"frequency_cm-1": 962, "symmetry": "A1g", "kinetic_energy_and_motion": "O 96%; stretches Mo–O"}], "optical_modes_by_where_symmetry_allows_them": {"Raman": "4A1g + 5Eg", "infrared": "5A2u + 6Eu", "neither Raman nor infrared": "A1u + A2g"}}, "structure": {"cell": {"a": 5.716, "c": 8.041}, "sites": [["Cs", "1a", 0, 0, 0], ["V", "1b", 0, 0, 0.5], ["Mo", "2d", "1/3", "2/3", 0.2863], ["O", "2d", "1/3", "2/3", 0.072], ["O", "6i", 0.1625, 0.8375, 0.3554]], "relaxed_in": "r²SCAN+U (U = 1 eV on V and 2.7 eV on Mo)", "starting_structure": "a measured one from the Crystallography Open Database"}, "ground_state": {"method": "r²SCAN+U", "program": "dft", "energy_above_hull_meV_per_atom": 5, "magnetic_order": "antiferromagnetic"}, "notes_on_the_results": {"notes": ["The lines' areas aren't calculated. The DFT code gives a magnet's only in a GGA, and in PBEsol without a U this one has no gap, or almost none.", "The lowest frequency is too near zero to tell whether the crystal would distort, since for such a vibration a real one under 32 cm⁻¹ can't be told from an imaginary one.", "An imaginary mode, A2g at 14i cm⁻¹, isn't Raman-active, and so isn't among the lines.", "Its harmonic spectrum, by frozen waves, leaves it unsettled whether any mode is imaginary. The lowest came out at 15i cm⁻¹ at Γ."]}, "run_times": {"this_property": ["r²SCAN+U finite-difference Γ-point phonons with their ground state, 2 runs (24 atoms, spin-polarised): 63 min (48 k-points) and 3.5 h (189 k-points) on 16 vCPUs.", "PBEsol single point (24 atoms, 24 k-points, spin-polarised): 13 s on 4 vCPUs (Intel Xeon).", "Together these used 73 vCPU-hours."]}}